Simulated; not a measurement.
{"formula": "ZrFe4B2", "space_group": "P4_2/mnm", "property": "electric field gradients and quadrupole couplings", "method": {"name": "r²SCAN", "program": "dft", "known_error": "In our tests on 74 crystals, none a known magnet or with a U, 83 quadrupole couplings lay typically 10% from the measured ones, but small ones can be far off, and in four salts with nearly degenerate d orbitals Fe's Mössbauer splittings were mostly 1.6 to 3 times too large."}, "notes": ["The gradients are for atoms at rest. Vzz is the tensor's principal value of largest size. A coupling is the size of eQVzz/h, for the isotope's tabulated quadrupole moment Q (Stone, IAEA, INDC(NDS)-0833, 2021).", "The gradients are those of the magnetic state, whose order, uneven filling of the orbitals or slight distortion can give a site a gradient or an asymmetry that the structure's symmetry forbids. Where it makes a site's atoms differ, the largest is given. An NQR line leaves out the hyperfine field of that order, which would split it.", "The remaining notes are on the crystal's structure and ground state.", "r²SCAN puts the magnetic metals Cr, Fe and Co too low in energy beside many of their compounds, so one that has been made can seem unstable, most of all where that element is among its competing phases.", "r²SCAN can give a metal moments that are too large, or that the real one lacks, and can choose the wrong order."], "caution": "Some of these results are doubtful; see the notes after them.", "structure": {"cell": {"a": 7.037, "c": 3.114}, "sites": [["Zr", "2a", 0, 0, 0], ["Fe", "8i", 0.1707, 0.5833, 0], ["B", "4f", 0.2867, 0.2867, 0]], "relaxed_in": "r²SCAN", "starting_structure": "a calculated one, made by putting other elements into a structure from the Materials Project or the Crystallography Open Database and relaxing it with the learned potential PET-OMat"}, "values": {"sites": {"Zr": {"Vzz_1e21_V_per_m2": -4.59, "asymmetry": 0.74, "isotope": "91Zr", "quadrupole_coupling_size_MHz": 19.5, "highest_NQR_line_MHz": 5.39}, "Fe": {"Vzz_1e21_V_per_m2": -3.93, "asymmetry": 0.5}, "B": {"Vzz_1e21_V_per_m2": -0.28, "asymmetry": 0.98, "isotope": "11B", "quadrupole_coupling_size_MHz": 0.274, "highest_NQR_line_MHz": 0.157}}}, "ground_state": {"method": "r²SCAN", "program": "dft", "energy_above_hull_meV_per_atom": 152, "magnetic_order": "ferromagnetic"}, "notes_on_the_results": {"notes": ["By Löwdin's projections, B's p orbital along the axis of Vzz holds 1.01 electrons, and the two across it 0.95 each on average. These counts move charge from anions to cations, so they compare only between sites with like neighbours, and to about 0.03 electron. In our tests an imbalance of under 0.2 electron followed the gradient poorly.", "At Zr and Fe, a coarser mesh of k-points may change the gradient by up to a quarter, or by 0.04 × 10²¹ V/m² where it is small.", "Where the asymmetry is near 1, Vzz's sign and axis say little."]}, "run_times": {"this_property": ["r²SCAN single point with electric field gradients, 2 runs (14 atoms, spin-polarised): 28 s (550 k-points) and 47 s (1,200 k-points) on 16 vCPUs (AMD EPYC).", "r²SCAN single point (14 atoms, 550 k-points, spin-polarised): 29 s on 16 vCPUs (AMD EPYC).", "Together these used 28 vCPU-minutes."]}}